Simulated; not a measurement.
{"formula": "Cr(NH3)3Br3", "space_group": "P-1", "property": "orbital make-up of the electronic states", "method": {"name": "r²SCAN+U+rVV10 (U = 1 eV on Cr), with Löwdin's projections of the states", "program": "our DFT code", "known_error": "In our tests on eleven compounds of Cr to Ni, VASP's U, which acts on other orbitals than our DFT code's, gave the d states 1 to 9 points more of the valence edge, in one made the lowest empty state another band's, and moved the d states' centre up by up to 0.4 eV and the anion's p down by up to 0.6 in the five where those were compared, while another choice of orbitals often changes a share by 10 to 60% of itself."}, "notes": ["Our DFT code projects the states on free atoms' orbitals, made orthogonal by Löwdin's method, and our own script averages over energy, so counts and shares are approximate.", "A shell's centre is the mean energy of the middle 80% of its filled states, over all its element's atoms, and its marks are the means around their 10% and 90% points. Its count includes its share of the bonds, so a formally empty shell has one too.", "What a shell has below the lowest energy that is counted, as in the 2s bands of N, O and F, is left out, so its count can be short.", "Energies are from the valence-band top, and states are counted down to −12 eV. A shell may have gaps between its marks, so its centre is a mean and needn't be a level. Weight in a distant band can pull a mark far out, and the centre too.", "The U lowers the filled states of the shell that it acts on and raises the empty ones, so these figures depend on its size.", "The shares of the highest filled and the lowest empty state are means over any states that are degenerate with them. Those within 0.3 eV can differ, since a flatter band nearby can outweigh that state.", "The rest of the states lies in shells that aren't named, such as most elements' outer s, or in no orbital, as between the atoms. Most metals' empty p shells aren't projected on, so their neighbours' counts and shares take in part of that weight.", "These states are calculated without spin–orbit coupling, which would split Br 4p.", "The remaining notes are on the crystal's structure and ground state.", "In our tests on oxides, the gap in r²SCAN with a U missed measured ones by 0.5 eV on average, and was about as often too wide as too narrow.", "r²SCAN+U+rVV10 can choose the wrong magnetic order, or give one to a crystal that really has none."], "caution": "The crystal's structure or ground state is in some doubt; see the notes after the results.", "values": {"filled_shells": {"Cr 3d": {"electrons_per_atom": 4.3, "centre_eV": -1.88, "lower_mark_eV": -3.9, "upper_mark_eV": -0.5}, "N 2p": {"electrons_per_atom": 4.3, "centre_eV": -5.66, "lower_mark_eV": -7.1, "upper_mark_eV": -2.8}, "H 1s": {"electrons_per_atom": 0.5, "centre_eV": -6.8, "lower_mark_eV": -7.2, "upper_mark_eV": -4.6}, "Br 4p": {"electrons_per_atom": 5.5, "centre_eV": -1.31, "lower_mark_eV": -2.6, "upper_mark_eV": -0.3}}, "shares_within_0.3_eV_of_the_valence_band_top_percent": {"Br 4p": 87, "Cr 3d": 10, "N 2p": 2, "the rest": 1}, "shares_within_0.3_eV_of_the_conduction_band_bottom_percent": {"Cr 3d": 57, "Br 4p": 36, "N 2p": 1, "H 1s": 1, "the rest": 5}, "shares_of_the_highest_filled_state_percent": {"Br 4p": 93, "Cr 3d": 5, "N 2p": 1}, "shares_of_the_lowest_empty_state_percent": {"Cr 3d": 59, "Br 4p": 34, "H 1s": 1, "N 2p": 1, "the rest": 6}, "other_spins_edge_below_the_valence_band_top_eV": 0.03, "other_spins_edge_above_the_conduction_band_bottom_eV": 1.38, "top_and_bottom_have_opposite_spins": false}, "structure": {"cell": {"a": 5.852, "b": 6.802, "c": 9.905, "alpha": 85.6, "beta": 86.72, "gamma": 84.47}, "sites": [["Cr", "1a", 0, 0, 0], ["Cr", "1h", 0.5, 0.5, 0.5], ["N", "2i", 0.1979, 1.0068, 0.8172], ["N", "2i", 0.2042, 0.755, 0.079], ["N", "2i", 0.2593, 0.3327, 0.4296], ["H", "2i", 0.1311, 0.9342, 0.7446], ["H", "2i", 0.1361, 0.6242, 0.0709], ["H", "2i", 0.1246, 0.3103, 0.4976], ["H", "2i", 0.2285, 0.765, 0.1798], ["H", "2i", 0.2156, 0.1492, 0.7793], ["H", "2i", 0.1884, 0.3934, 0.3427], ["H", "2i", 0.3611, 0.9419, 0.8293], ["H", "2i", 0.3656, 0.7407, 0.0333], ["H", "2i", 0.3312, 0.1949, 0.409], ["Br", "2i", 0.2652, 0.8156, 0.4221], ["Br", "2i", 0.2585, 0.2227, 0.0915], ["Br", "2i", 0.2868, 0.5053, 0.7285]], "relaxed_in": "r²SCAN+U+rVV10 (U = 1 eV on Cr)", "starting_structure": "a measured one from the Crystallography Open Database"}, "ground_state": {"method": "r²SCAN+U+rVV10", "program": "our DFT code", "energy_above_hull_meV_per_atom": 0, "magnetic_order": "ferromagnetic", "kind_of_order_is_decided_in_this_method": false}, "notes_on_the_results": {"notes": ["The remaining notes are on the crystal's structure and ground state.", "The magnetic order is undecided, since the lowest states are too close to rank with confidence.", "The gap depends on the order: in r²SCAN+U+rVV10 and on the same k-points, another state, with opposed spins and no net moment, has a gap that is 0.05 eV wider."]}, "run_times": {"this_property": ["Our DFT code, r²SCAN+U+rVV10 single point with density of states (32 atoms, 60 k-points, 480-point k-mesh for the density of states, spin-polarised): 1.7 min on 16 vCPUs (AMD EPYC)."]}}